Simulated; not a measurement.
{"formula": "Zn3Cr3O8", "space_group": "R-3m", "property": "magnetic ordering temperature, exchange couplings and magnons", "method": {"name": "r²SCAN linear response, with a classical Monte Carlo", "program": "The DFT code and UppASD 6.0.2"}, "notes": ["The spins are turned slightly, with all the electrons free to relax, and the energy is mapped on E = −Σ J e·e over pairs of unit vectors, so a positive J favours parallel spins.", "The response leaves out the U with which the crystal was relaxed.", "The Curie–Weiss temperature is much rougher than an ordering temperature, and can have the wrong sign where couplings compete.", "A coupling's neighbours are the number of such pairs that an atom of its first site has, on average.", "The remaining notes are on the crystal's structure and ground state.", "r²SCAN+U can choose the wrong magnetic order, or give one to a crystal that really has none."], "caution": "Some of these results are doubtful; see the notes after them.", "structure": {"cell": {"a": 5.9, "c": 14.433}, "sites": [["Zn", "3a", 0, 0, 0], ["Zn", "6c", 0, 0, 0.3778], ["Cr", "9d", 0.5, 0, 0.5], ["O", "6c", 0, 0, 0.2399], ["O", "18h", 0.1543, 0.8457, 0.093]], "relaxed_in": "r²SCAN+U (U = 1 eV on Cr)", "starting_structure": "a calculated one from the Alexandria database"}, "values": {"curie_temperature_K": 106, "mean_field_temperature_K": 129, "curie_weiss_temperature_K": 129, "model_keeps_the_order": true, "magnon_bandwidth_meV": 34, "spin_wave_stiffness_meV_Å2": 88, "exchange_stiffness_pJ_per_m": 2.0, "mean_spins_with_what_they_induce_μB": {"Cr": 2.67}, "chief_couplings": [{"pair": "Cr–Cr", "distance_Å": 2.95, "neighbours": 4, "J_meV": 2.18}, {"pair": "Cr–Cr", "distance_Å": 5.11, "neighbours": 4, "J_meV": 3.75}, {"pair": "Cr–Cr", "distance_Å": 5.11, "neighbours": 4, "J_meV": 1.53}, {"pair": "Cr–Cr", "distance_Å": 5.9, "neighbours": 2, "J_meV": 1.03}, {"pair": "Cr–Cr", "distance_Å": 5.9, "neighbours": 10, "J_meV": 0.09}, {"pair": "Cr–Cr", "distance_Å": 6.59, "neighbours": 8, "J_meV": 0.09}]}, "ground_state": {"method": "r²SCAN+U", "program": "dft", "energy_above_hull_meV_per_atom": 28, "magnetic_order": "ferromagnetic"}, "notes_on_the_results": {"notes": ["An oxide or a halide without a gap is often a false metal, whose couplings can be far from the real crystal's.", "In this calculation it is a metal.", "All of one atom's couplings add up to: Cr +33.3 meV. The model fades them out between 12 and 24 Å, and each sum is of the faded ones, though the chief couplings are given whole.", "In the model this order is stable against every small turn, so no spiral, canting or other order lies lower.", "The magnons are from linear spin-wave theory without anisotropy. Their stiffness is the geometric mean of three principal values that run from 69 to 150 meV Å². The higher magnons would be broadened by the electrons' spin flips.", "The response is on a k-mesh of 729 points, with a smearing of 0.1 eV.", "A metal's distant couplings converge slowly. In our test on 142 metals of up to 16 atoms, by the force theorem, a k-mesh 1.5 times as fine, with the couplings faded out by 36 Å, changed the mean-field temperature by a median 1%. It changed those stiffnesses and magnon speeds that we would give as values by a median 3%, and one in ten by over 14%, and it reversed the order's stability against small turns in 9 of the metals.", "The remaining notes are on the crystal's structure and ground state.", "The crystal comes out as a metal with its U, which suits insulators: a U favours moments, and an order of charges or orbitals that would open a gap can be missed."]}, "run_times": {"this_property": ["r²SCAN single point (14 atoms, 5×5×5 k-mesh, spin-polarised, light settings): 13 s on 4 vCPUs (AMD EPYC).", "r²SCAN single point with exchange couplings (14 atoms, 9×9×9 k-mesh, spin-polarised): 27 min on 4 vCPUs (Intel Xeon).", "UppASD, classical Heisenberg Monte Carlo temperature scan with the model's ground state and spin waves (3 spins and 1,746 couplings per cell, supercells of some thousands of spins): 6.3 min on 2 vCPUs (AMD EPYC).", "Together these used 2.0 vCPU-hours."]}}